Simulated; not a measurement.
{"series": "AlN with 8 Zn on cation sites and 8 X on cation sites, in a cell of 48 formula units, as a film at -2% strain", "what_changes": "the element X", "about": "These values are gathered from the members' own records, and the series may have further members that aren't given here. A pair of members is compared in the methods that have both. The methods disagree on it if two put it in opposite orders, each by more than any stated margin, and it's otherwise too close to tell if one is within that margin. Signs are counted likewise. A percentage is null where the mean size is within the margin. Agreement between methods doesn't show that they're right.", "quantities": [{"quantity": "the wurtzite phase's gap, in eV", "methods_and_checks": ["DFT, from structures that the learned potential PET-MAD proposed. Each semilocal functional has its own relaxations, and any other method is a single point on those of r²SCAN+rVV10. A film is a bulk cell, strained from its own composition's stress-free wurtzite phase. The gap counts a defect's level. The nearest checks against measurements follow. The HSE06 gap, against AlScN, AlBN, AlYN and ZnMgO films: 12% off on 13 values (mark 10%); the changes are 39% off; 7 of 8 go the right way. This missed our marks."], "members": [{"member": "Ti", "r²SCAN+rVV10": 1.44, "r²SCAN": 1.46, "PBEsol": 1.22, "LDA": 1.19, "HSE06": 2.35}, {"member": "Zr", "r²SCAN+rVV10": 2.1, "r²SCAN": 2.13, "PBEsol": 1.77, "LDA": 1.73, "HSE06": 2.88}, {"member": "Hf", "r²SCAN+rVV10": 2.22, "r²SCAN": 2.25, "PBEsol": 1.85, "LDA": 1.82, "HSE06": 3.01}, {"member": "Si", "r²SCAN+rVV10": 3.14, "r²SCAN": 3.15, "PBEsol": 2.54, "LDA": 2.79, "HSE06": 4.02}], "agreement": {"margin": 0.03, "all methods": {"on_each_member's_sign": {"agree": 4, "disagree": 0}, "on_each_pair's_order": {"agree": 6, "disagree": 0}}, "r²SCAN against r²SCAN+rVV10": {"on_each_member's_sign": {"agree": 4, "disagree": 0}, "on_each_pair's_order": {"agree": 6, "disagree": 0}, "mean_difference": 0.0225, "mean_absolute_difference_as_percent_of_the_mean_size": 1.0, "mean_absolute_difference_in_changes_between_members_as_percent_of_their_mean_size": 1.3}, "PBEsol against r²SCAN+rVV10": {"on_each_member's_sign": {"agree": 4, "disagree": 0}, "on_each_pair's_order": {"agree": 6, "disagree": 0}, "mean_difference": -0.38, "mean_absolute_difference_as_percent_of_the_mean_size": 17.1, "mean_absolute_difference_in_changes_between_members_as_percent_of_their_mean_size": 22.6}, "LDA against r²SCAN+rVV10": {"on_each_member's_sign": {"agree": 4, "disagree": 0}, "on_each_pair's_order": {"agree": 6, "disagree": 0}, "mean_difference": -0.343, "mean_absolute_difference_as_percent_of_the_mean_size": 15.4, "mean_absolute_difference_in_changes_between_members_as_percent_of_their_mean_size": 9.0}, "HSE06 against r²SCAN+rVV10": {"on_each_member's_sign": {"agree": 4, "disagree": 0}, "on_each_pair's_order": {"agree": 6, "disagree": 0}, "mean_difference": 0.84, "mean_absolute_difference_as_percent_of_the_mean_size": 37.8, "mean_absolute_difference_in_changes_between_members_as_percent_of_their_mean_size": 9.2}}}, {"quantity": "the barrier to uniform reversal by the layered hexagonal structure, in meV per formula unit", "methods_and_checks": ["DFT, from structures that the learned potential PET-MAD proposed. Each semilocal functional has its own relaxations, and any other method is a single point on those of r²SCAN+rVV10. A film is a bulk cell, strained from its own composition's stress-free wurtzite phase. A barrier is its top over the starting state, so it leaves out the larger climb from any lower structure on the way. Barriers have no measured values. The nearest checks against measurements follow, for r²SCAN+rVV10. The steepest slope of a uniform reversal's energy against its polarisation, in stress-free cells, against alloy films' coercive fields: 4.0 times as large on 9 values (mark 50%). This missed our marks. In clamped AlScN it's 6 times. Films switch by nuclei and moving walls. That slope's relative changes, against those of coercive fields: the changes are 39% off; 12 of 14 go the right way. This met our marks."], "members": [{"member": "Ti", "r²SCAN+rVV10": 480.9, "r²SCAN": 483.3, "PBEsol": 443.2, "LDA": 454.1, "HSE06": 481.7}, {"member": "Zr", "r²SCAN+rVV10": 445.3, "r²SCAN": 445.3, "PBEsol": 408.4, "LDA": 420.7, "HSE06": 441.6}, {"member": "Hf", "r²SCAN+rVV10": 455.4, "r²SCAN": 456.2, "PBEsol": 420.7, "LDA": 432.9, "HSE06": 457.9}, {"member": "Si", "r²SCAN+rVV10": 633.4, "r²SCAN": 626.3, "PBEsol": 599.4, "LDA": 621.0, "HSE06": 632.7}], "agreement": {"margin": 2.0, "all methods": {"on_each_member's_sign": {"agree": 4, "disagree": 0}, "on_each_pair's_order": {"agree": 6, "disagree": 0}}, "r²SCAN against r²SCAN+rVV10": {"on_each_member's_sign": {"agree": 4, "disagree": 0}, "on_each_pair's_order": {"agree": 6, "disagree": 0}, "mean_difference": -0.975, "mean_absolute_difference_as_percent_of_the_mean_size": 0.5, "mean_absolute_difference_in_changes_between_members_as_percent_of_their_mean_size": 5.0}, "PBEsol against r²SCAN+rVV10": {"on_each_member's_sign": {"agree": 4, "disagree": 0}, "on_each_pair's_order": {"agree": 6, "disagree": 0}, "mean_difference": -35.8, "mean_absolute_difference_as_percent_of_the_mean_size": 7.1, "mean_absolute_difference_in_changes_between_members_as_percent_of_their_mean_size": 2.3}, "LDA against r²SCAN+rVV10": {"on_each_member's_sign": {"agree": 4, "disagree": 0}, "on_each_pair's_order": {"agree": 6, "disagree": 0}, "mean_difference": -21.6, "mean_absolute_difference_as_percent_of_the_mean_size": 4.3, "mean_absolute_difference_in_changes_between_members_as_percent_of_their_mean_size": 7.7}, "HSE06 against r²SCAN+rVV10": {"on_each_member's_sign": {"agree": 4, "disagree": 0}, "on_each_pair's_order": {"agree": 6, "disagree": 0}, "mean_difference": -0.275, "mean_absolute_difference_as_percent_of_the_mean_size": 0.4, "mean_absolute_difference_in_changes_between_members_as_percent_of_their_mean_size": 3.4}}}, {"quantity": "the barrier on the lowest free path found, in meV per formula unit", "methods_and_checks": ["DFT, from structures that the learned potential PET-MAD proposed. Each semilocal functional has its own relaxations, and any other method is a single point on those of r²SCAN+rVV10. A film is a bulk cell, strained from its own composition's stress-free wurtzite phase. A barrier is its top over the starting state, so it leaves out the larger climb from any lower structure on the way. On a free path the rows of atoms needn't reverse in step, so its barrier depends on the cell's size. The main method is r²SCAN+rVV10. The other methods have only the saddle that is highest in the main one. Barriers have no measured values. The nearest checks against measurements follow, for r²SCAN+rVV10. The steepest slope of a uniform reversal's energy against its polarisation, in stress-free cells, against alloy films' coercive fields: 4.0 times as large on 9 values (mark 50%). This missed our marks. In clamped AlScN it's 6 times. Films switch by nuclei and moving walls. That slope's relative changes, against those of coercive fields: the changes are 39% off; 12 of 14 go the right way. This met our marks."], "members": [{"member": "Ti", "r²SCAN+rVV10": 92.2, "r²SCAN": 87.5, "PBEsol": 90.0, "LDA": 95.0, "HSE06": 87.3}, {"member": "Zr", "r²SCAN+rVV10": 69.5, "r²SCAN": 65.9, "PBEsol": 68.7, "LDA": 71.7, "HSE06": 65.7}, {"member": "Hf", "r²SCAN+rVV10": 73.2, "r²SCAN": 69.6, "PBEsol": 71.2, "LDA": 74.5, "HSE06": 68.2}, {"member": "Si", "r²SCAN+rVV10": 97.4, "r²SCAN": 92.9, "PBEsol": 94.8, "LDA": 99.3, "HSE06": 93.9}], "agreement": {"margin": 2.0, "all methods": {"on_each_member's_sign": {"agree": 4, "disagree": 0}, "on_each_pair's_order": {"agree": 6, "disagree": 0}}, "r²SCAN against r²SCAN+rVV10": {"on_each_member's_sign": {"agree": 4, "disagree": 0}, "on_each_pair's_order": {"agree": 6, "disagree": 0}, "mean_difference": -4.1, "mean_absolute_difference_as_percent_of_the_mean_size": 4.9, "mean_absolute_difference_in_changes_between_members_as_percent_of_their_mean_size": 4.1}, "PBEsol against r²SCAN+rVV10": {"on_each_member's_sign": {"agree": 4, "disagree": 0}, "on_each_pair's_order": {"agree": 6, "disagree": 0}, "mean_difference": -1.9, "mean_absolute_difference_as_percent_of_the_mean_size": 2.3, "mean_absolute_difference_in_changes_between_members_as_percent_of_their_mean_size": 5.5}, "LDA against r²SCAN+rVV10": {"on_each_member's_sign": {"agree": 4, "disagree": 0}, "on_each_pair's_order": {"agree": 6, "disagree": 0}, "mean_difference": 2.05, "mean_absolute_difference_as_percent_of_the_mean_size": 2.5, "mean_absolute_difference_in_changes_between_members_as_percent_of_their_mean_size": 4.7}, "HSE06 against r²SCAN+rVV10": {"on_each_member's_sign": {"agree": 4, "disagree": 0}, "on_each_pair's_order": {"agree": 6, "disagree": 0}, "mean_difference": -4.3, "mean_absolute_difference_as_percent_of_the_mean_size": 5.2, "mean_absolute_difference_in_changes_between_members_as_percent_of_their_mean_size": 5.5}}}, {"quantity": "the polarisation that reverses by the layered hexagonal structure, in μC/cm²", "methods_and_checks": ["DFT, from structures that the learned potential PET-MAD proposed. Each semilocal functional has its own relaxations, and any other method is a single point on those of r²SCAN+rVV10. A film is a bulk cell, strained from its own composition's stress-free wurtzite phase. The nearest checks against measurements follow, for r²SCAN+rVV10. The polarisation, against the remanent one of AlScN, AlBN, AlYN, AlGdN, GaScN and ZnMgO films: 7% off on 15 values (mark 10%); the changes are 37% off; 6 of 6 go the right way. This met our marks."], "members": [{"member": "Ti", "r²SCAN+rVV10": 138.8, "r²SCAN": 138.4, "PBEsol": 138.3, "LDA": 140.6}, {"member": "Zr", "r²SCAN+rVV10": 130.3, "r²SCAN": 130.0, "PBEsol": 129.6, "LDA": 131.5}, {"member": "Hf", "r²SCAN+rVV10": 131.8, "r²SCAN": 131.5, "PBEsol": 131.3, "LDA": 133.3}, {"member": "Si", "r²SCAN+rVV10": 147.4, "r²SCAN": 146.9, "PBEsol": 146.9, "LDA": 149.6}], "agreement": {"margin": 0.3, "all methods": {"on_each_member's_sign": {"agree": 4, "disagree": 0}, "on_each_pair's_order": {"agree": 6, "disagree": 0}}, "r²SCAN against r²SCAN+rVV10": {"on_each_member's_sign": {"agree": 4, "disagree": 0}, "on_each_pair's_order": {"agree": 6, "disagree": 0}, "mean_difference": -0.375, "mean_absolute_difference_as_percent_of_the_mean_size": 0.3, "mean_absolute_difference_in_changes_between_members_as_percent_of_their_mean_size": 1.2}, "PBEsol against r²SCAN+rVV10": {"on_each_member's_sign": {"agree": 4, "disagree": 0}, "on_each_pair's_order": {"agree": 6, "disagree": 0}, "mean_difference": -0.55, "mean_absolute_difference_as_percent_of_the_mean_size": 0.4, "mean_absolute_difference_in_changes_between_members_as_percent_of_their_mean_size": 1.0}, "LDA against r²SCAN+rVV10": {"on_each_member's_sign": {"agree": 4, "disagree": 0}, "on_each_pair's_order": {"agree": 6, "disagree": 0}, "mean_difference": 1.67, "mean_absolute_difference_as_percent_of_the_mean_size": 1.2, "mean_absolute_difference_in_changes_between_members_as_percent_of_their_mean_size": 5.7}}}]}